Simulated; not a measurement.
{"formula": "Ag2Ni2O5", "space_group": "Fmmm", "property": "altermagnetism and spin splitting", "method": {"name": "r²SCAN+U (U = 2.4 eV on Ni)", "program": "dft", "known_error": "Its classing of a given order agreed with a second analysis for all 137 antiferromagnets in our tests, so it is as sure as the calculated order and structure."}, "notes": ["The remaining notes are on the crystal's structure and ground state.", "r²SCAN+U can choose the wrong magnetic order, or give one to a crystal that really has none."], "caution": "The crystal's structure or ground state is in some doubt; see the notes after the results.", "structure": {"cell": {"a": 5.429, "b": 6.994, "c": 10.455}, "sites": [["Ag", "8i", 0, 0, 0.2268], ["Ni", "8e", 0.25, 0.25, 0], ["O", "4a", 0, 0, 0], ["O", "16m", 0, 0.2077, 0.3755]], "relaxed_in": "r²SCAN+U (U = 2.4 eV on Ni)", "starting_structure": "a calculated one from the Alexandria database"}, "values": {"is_altermagnet": false, "largest_spin_moment_within_a_sphere_μB": 1.13, "best_other_order_less_best_altermagnet_meV_per_magnetic_atom": -64}, "ground_state": {"method": "r²SCAN+U", "program": "dft", "energy_above_hull_meV_per_atom": 229, "magnetic_order": "antiferromagnetic"}, "notes_on_the_results": {"notes": ["In the calculated order, spins are parallel out to 2.71 Å, and opposed in all of the Ni–Ni pairs at 3.50 Å and in all at 4.43 Å. The real crystal's pattern can be another.", "It isn't an altermagnet, since a translation takes one spin's atoms to the other's, which makes the two spins' bands the same at every k-point. Of the orders that were searched, the best altermagnet lies 64 meV per Ni higher. That compares the best order of each sort on the structure and k-points of the search's rougher runs, and so leaves out what each gains by relaxing.", "The remaining notes are on the crystal's structure and ground state.", "Against the structure on which the magnetic orders were first compared, the lowest one's relaxation strains the crystal by up to 1.2%.", "The crystal comes out as a metal with its U, which suits insulators: a U favours moments, and an order of charges or orbitals that would open a gap can be missed."]}}